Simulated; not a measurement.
{"formula": "FrReCl6", "space_group": "C2/c", "property": "band gap", "method": {"name": "HSE06, without phonons or spin–orbit coupling", "program": "dft", "known_error": "In our one test on a magnet of a 4d or 5d metal HSE06's gap was about 2 eV wider than the measured one, and in 44 magnetic insulators of 3d metals it missed by 0.7 eV on average."}, "notes": ["The least direct gap is taken within one spin.", "HSE06 with spin–orbit coupling isn't set up here for magnets.", "Spin–orbit coupling, which is left out, may change this gap.", "Coordinates of k are in the reciprocal axes of the conventional cell.", "The remaining notes are on the crystal's structure and ground state.", "Nearly all the compounds of Fr from which the hull is built are copies of like elements' compounds, so a missing competing phase is likelier than usual.", "Without a U, r²SCAN+rVV10 can turn an insulating oxide or halide with moments into a metal.", "The magnetic orders were compared without spin–orbit coupling, which is strong on Re, and can change which is lowest.", "r²SCAN+rVV10 can give a metal moments that are too large, or that the real one lacks, and can choose the wrong order."], "caution": "The crystal's structure or ground state is in some doubt; see the notes after the results.", "values": {"band_gap_eV": 0.92, "gap_type": "indirect, but nearly direct", "valence_top_at": "zone-boundary point k = (1, 0, 0)", "conduction_bottom_at": "Γ", "least_direct_gap_eV": 0.94, "least_direct_gap_at": "zone-boundary point k = (1, 0, 0)", "band_gap_with_spin_orbit_eV": null}, "structure": {"cell": {"a": 12.18, "b": 6.174, "c": 12.131, "beta": 101.43}, "sites": [["Fr", "4e", 0, 0.113, 0.25], ["Re", "4c", 0.25, 0.25, 0], ["Cl", "8f", 0.0811, 0.3855, 0.8994], ["Cl", "8f", 0.159, 0.0601, 0.5419], ["Cl", "8f", 0.2156, 0.4178, 0.1601]], "relaxed_in": "r²SCAN+rVV10", "starting_structure": "a guess, made by putting other elements into another crystal's structure, with its cell estimated from like compounds, by learned potentials and a fit to DFT's volumes"}, "ground_state": {"method": "r²SCAN+rVV10", "program": "dft", "energy_above_hull_meV_per_atom": 0, "band_gap_eV": 0.0, "band_gap_with_spin_orbit_eV": 0.0, "magnetic_order": "ferromagnetic", "kind_of_order_is_decided_in_this_method": false}, "notes_on_the_results": {"notes": ["Both edges belong to the majority spin.", "The structure was relaxed as a metal's, since r²SCAN+rVV10 leaves it no gap.", "The remaining notes are on the crystal's structure and ground state.", "The magnetic order is undecided, since the lowest states are too close to rank with confidence."]}, "run_times": {"this_property": ["HSE06 single point with band energies, 3 runs (16 atoms, 15 k-points, spin-polarised): from 43 s (bands at 9 k-points) to 52 s (bands at 5 k-points) on 32 vCPUs (Intel Xeon), summing to 2.4 min.", "PBEsol+U single point, 4 runs (16 atoms, 9 k-points, spin-polarised): 24 to 33 s each on 4 vCPUs, summing to 2.0 min.", "PBEsol+U search for the lowest filling of the orbitals (16 atoms, 9 k-points, spin-polarised, light settings): 3.0 min on 4 vCPUs (Intel Xeon).", "Together these used 97 vCPU-minutes."]}}